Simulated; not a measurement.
{"formula": "ZnTi(BO3)2", "space_group": "P2_1/c", "property": "point defect", "of": {"defect": "interstitial O"}, "method": {"name": "r²SCAN supercell at one k-point, searched from several starting structures in PBEsol, relaxed in VASP, given its energies by single points in our DFT code, corrected for its size, and set against HSE06's band edges", "program": "VASP 6.6.1 for the supercells' structures, with our DFT code for their energies, our DFT code for the band edges and the permittivity, and pydefect 0.10.1 for the correction", "known_error": "This sort of defect wasn't checked systematically, but donors' levels deeper than 0.1 eV were 0.4 eV from measured ones on average, and anion vacancies' 0.6 eV; formation energies were 0.5 eV off for Schottky and Frenkel pairs, nearly all in halides, and a like calculation of neutral oxygen vacancies was 0.8 eV off. All those tests but the oxygen vacancies' had VASP's energies for the supercells, and not our DFT code's. The cells weren't relaxed again in our DFT code, which would usually change the energies only slightly. A capture's relaxation and emission peak are more sensitive to that."}, "notes": ["Charges from +2 to −2 were calculated, in a supercell of 120 atoms whose images lie 10.5 Å apart. There, at one mean-value k-point, away from Γ, VASP relaxed 16 defect structures with PBEsol, and then, with r²SCAN, the best at each charge that the defect held. A relaxation stops, often at its first step in the second functional, once it is predicted to gain under 4 meV more in the first or 8 meV in the second, and that gain is counted. One that runs out of steps may have up to 50 meV left. The size correction (after Kumagai and Oba) uses a static permittivity of 17 to 26 by axis.", "The remaining notes are on the crystal's structure and ground state.", "In a wide-gap oxide of Ti, V, Nb, Ta, Mo or W, the gap in r²SCAN is typically 0 to 15% below the measured edge of absorption, by our tests."], "caution": "Some of these results are doubtful; see the notes after them.", "values": {"host_band_gap_eV": 4.38, "stable_charges": [2, 1, 0, -2], "transition_levels": [{"charges": "+2/+1", "above_valence_band_eV": 0.79, "below_conduction_band_eV": 3.59}, {"charges": "+1/0", "above_valence_band_eV": 1.04, "below_conduction_band_eV": 3.35}, {"charges": "0/-2", "above_valence_band_eV": 2.42, "below_conduction_band_eV": 1.96}], "formation_energy_with_fermi_level_at_valence_band_top_eV": {"+2": 1.55, "+1": 2.35, "0": 3.38, "-1": 6.22, "-2": 8.23}, "formation_energy_with_fermi_level_in_mid_gap_eV": 3.38, "growth_for_these_energies": {"favours_the_defect": "most", "chemical_potentials_from_elements_at_0_K_eV": {"O": -1.1}, "in_equilibrium_with": ["the phases into which the crystal would decompose, in its place", "O₂ gas at 1000 K and 1 bar"]}, "opposite_growth": {"chemical_potentials_from_elements_at_0_K_eV": {"O": -3.65}, "in_equilibrium_with": ["the phases into which the crystal would decompose, in its place", "elemental Zn", "solid Zn₄B₆O₁₃ from the Materials Project", "solid ZnB₄O₇ from the Materials Project"], "adds_to_formation_energy_eV": 2.55}, "unpaired_electrons": {"+2": 0, "+1": 1, "0": 0, "-2": 0}, "capture_of_a_carrier": {"charge_before": -1, "captures": "electron", "zero_phonon_line_eV": 2.37, "relaxation_energy_eV": null, "mean_phonon_energy_meV": null, "huang_rhys_factor": null, "classical_barrier_to_nonradiative_capture_eV": null, "emission_peak_if_radiative_eV": null, "emission_width_at_300_K_eV": null}}, "structure": {"cell": {"a": 4.433, "b": 5.65, "c": 8.614, "beta": 119.54}, "sites": [["Zn", "2a", 0, 0, 0], ["Ti", "2d", 0.5, 0, 0.5], ["B", "4e", 0.2483, 0.1294, 0.7472], ["O", "4e", 0.0642, 0.6735, 0.904], ["O", "4e", 0.2742, 0.1959, 0.9081], ["O", "4e", 0.4766, 0.5385, 0.7628]], "relaxed_in": "r²SCAN", "starting_structure": "a calculated one from the Open Quantum Materials Database"}, "ground_state": {"method": "r²SCAN", "program": "our DFT code", "energy_above_hull_meV_per_atom": 72, "magnetic_order": "none"}, "notes_on_the_results": {"notes": ["Aligned by the mean electrostatic potential, HSE06's valence-band top lies 0.83 eV below r²SCAN's, and its conduction-band bottom 0.56 eV above r²SCAN's, whose gap is 2.99 eV with the supercell's settings. Unless it is said below, a deep level stays put while those edges move, so its depth changes by that edge's shift.", "The formation energies and levels are from single points in our DFT code with r²SCAN, at the same k-point, on the structures that VASP relaxed: the perfect cell's and the defect's at charges of +2, +1, 0, −1 and −2. The elements' energies are our DFT code's too, as the chemical potentials are. The structures, the spins, the orbitals that decide which states count and the relaxation that follows a capture are VASP's. So are r²SCAN's own gap and band edges above, and the energy by which the perfect crystal traps a carrier, which therefore compares only roughly with the energies here.", "The level (0/−2) takes more than one electron at once (negative U), and there the charge −1 lies 0.41 eV higher.", "At a charge of −2, it has 1 B at 1.40 Å and 1 Ti at 1.97 Å, and one O atom has moved 0.8 Å away from it. At a charge of 0, it has 1 B at 1.43 Å, 1 O at 1.44 Å and 1 Ti at 2.07 Å, and one O atom has moved 0.8 Å away from it. At a charge of +1, with one unpaired electron and 65% of the atoms' spin on four O, it has 1 O at 1.41 Å and 1 B at 1.45 Å, and one O atom has moved 0.7 Å away from it. At a charge of +2, it has 2 O at 1.46 to 1.50 Å.", "These energies put the crystal 72 meV per atom above its competing phases of other formulas, so it is taken as level with them, which narrows the chemical potentials' range or fixes them. From its element at 0 K, whatever else that would form, it costs 1.10 eV less.", "At a charge of −1 the defect can capture an electron from the conduction-band bottom, which frees 2.37 eV. The energy that the atoms then give to phonons is too sensitive to the small forces that were left on the initial structure, so it isn't given, and nor is what follows from it. Any error in HSE06's gap passes into these energies. This capture is at the level (−1/−2), 2.01 eV above the valence-band top and 2.37 eV below the conduction-band bottom. That isn't among the levels above, since the state at a charge of −1 misses being stable by 0.41 eV where it comes nearest. In that state, with one unpaired electron and 76% of the atoms' spin on two O, it has 1 B at 1.47 Å, 1 Ti at 2.05 Å and 1 Zn at 2.16 Å, and one O atom has moved 0.7 Å away from it. The electron is taken from its band's edge, though by this method it first traps itself in this crystal, by 0.74 eV, which would lower the zero-phonon line by as much.", "O₂ is taken as no richer than at 1000 K and 1 bar, and all else is at 0 K. With the Fermi level less than 0.27 eV below the conduction-band bottom its energy is below zero, so it would form until it had pushed the Fermi level back. No growth is in equilibrium with so unstable a crystal. Its own atoms' chemical potentials are on average 0.07 eV higher than those that are used, and one element's may be many times that, which would shift the formation energies, but not the levels.", "The level (+2/+1) lies inside r²SCAN's own valence band, and would leave the gap if it moved with that edge to HSE06's. By this method, the last hole at a charge of +2 is bound hardly more deeply, if at all, than one that traps itself in the perfect crystal, which gains 0.75 eV with its self-interaction avoided. So it may belong or pass to the host, and that charge may not be stable. Each charge's spin was chosen at a k-point that splits degenerate levels, and in PBEsol unless another came close there, so a higher one may be the true one. Only its likeliest places were calculated, so a lower one may have been missed. Only the nearest neighbours are listed, so longer bonds may be left out. In such a compound of Ti, HSE06's gap may be too wide as well as too narrow, and the levels' depths err with it. The edges' error also passes into the formation energies of charged states, and of those with a shallow or localised carrier."]}, "run_times": {"this_property": ["Our DFT code, r²SCAN single point (20 atoms, 48 k-points): 5 s on 4 vCPUs (AMD EPYC).", "Our DFT code, HSE06 single point with band energies (20 atoms, 36 k-points, bands at 5 k-points): 2.6 min on 16 vCPUs (Intel Xeon).", "Our DFT code, r²SCAN single point with band energies (20 atoms, 96 k-points, bands at 4 k-points): 15 s on 4 vCPUs (Intel Xeon).", "Our DFT code, r²SCAN DFPT Γ-point phonons, permittivity and Born charges with their ground state (20 atoms, 48 k-points, further k-points of its own for the field's response): 46 s on 16 vCPUs (Intel Xeon).", "pydefect, finite-size charge corrections, 17 runs: 2 to 3 s each on 4 vCPUs (AMD EPYC), summing to 36 s.", "Our DFT code, r²SCAN single point, 6 runs (1 k-point): from 28 s (121 atoms, charged cell) to 1.7 min (121 atoms, spin-polarised, charged cell) on 4 vCPUs (Intel Xeon), summing to 6.8 min.", "Its runs, timed or not, include those on the perfect crystal, and any on an element, but not those behind its hull of competing phases."]}}